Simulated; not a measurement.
{"material": "Rh(111) on Sr-ended SrVO₃(001) (cubic perovskite structure)", "family": "metal films on ceramics with which they would react", "design": {"metal": "Rh(111)", "substrate": "SrVO3(001):Sr"}, "interface": "Rh(111) on Sr-ended SrVO₃(001) (cubic perovskite structure)", "metal_structure": "fcc", "model": "A clean film on a clean face, at 0 K. It is strained to a common cell with at least six of its atoms to a layer, and never to a smaller one or a multiple of that, even where the two lattices match, so it usually meets the face at many different sites. The work of adhesion is the work to part them, or twice the metal's surface energy if that is less. The contact angle follows from it by the Young–Dupré equation.", "method": "r²SCAN+rVV10 with PAW, in the DFT code. The learned potential PET-MAD searched for the face's reconstruction and the film's placing, and DFT relaxed the lowest that it found, with the ceramic's lower half held and the film's outer layers rigid. There is no dipole correction. Each material's crystal, the ceramic's surface energy and the metal's were calculated once beforehand, and aren't among this design's timed runs. The crystals are from the DFT code, and a surface energy whose method isn't given above is from the DFT code.", "check_against_measurements": {"summary": "This method failed its check. On 45 pairs that would react, changes in the work of adhesion were 1.3 J/m² from those of liquid drops, mostly read at second hand, where 0.45 was allowed and predicting none gives 0.94. Under half of the large changes had the right sign. The drops' works were divided by 0.78, for temperature. A real drop lies on the products of its reaction, while this film lies on the unreacted crystal. The angle was not scored, and the height and any barrier are unchecked.", "properties": {}}, "known_limit": "There is no Hubbard U, and no spin unless the metal is a magnet, so the oxide's metal ions at the cut face may be poorly described.", "warnings": ["This face's ending names its highest atoms, or an ionic crystal's highest cation, which needn't make up its whole outer plane."], "work_of_adhesion_J_per_m2": 1.39, "work_to_part_J_per_m2": 1.39, "work_to_part_before_sides_relax_J_per_m2": 1.77, "work_to_part_by_PET_MAD_J_per_m2": 0.98, "given_back_as_sides_relax_J_per_m2": {"film": 0.01, "ceramic": 0.38}, "contact_angle_degrees": 119, "metal_surface_energy_J_per_m2": 2.67, "ceramic_surface_energy_mean_of_both_faces_J_per_m2": 1.51, "first_layer_above_highest_ceramic_atom_angstrom": 3.03, "first_layer_to_nearest_ceramic_atom": {"Rh–Sr": {"least_angstrom": 3.1, "mean_angstrom": 3.41, "film_atoms": 12, "film_atoms_near_the_least": 7, "near_means_within_angstrom": 0.35}, "Rh–O": {"least_angstrom": 3.13, "mean_angstrom": 3.5, "film_atoms": 12, "film_atoms_near_the_least": 6, "near_means_within_angstrom": 0.35}, "Rh–V": {"least_angstrom": 4.9, "mean_angstrom": 5.15, "film_atoms": 12, "film_atoms_near_the_least": 8, "near_means_within_angstrom": 0.35}}, "in_the_top_angstrom_of_a_cell_of_the_bare_face": "1 O and 1 Sr", "area_angstrom2": 72.9, "film_principal_strains": [0.0078, -0.0302], "angle_as_laid_between_film_shortest_in_plane_bond_and_face_shortest_repeat_degrees": 14.0, "k_mesh": [5, 2, 1], "crystals": ["SrVO₃ is indexed in Pm-3m, with a = 3.818 Å, as DFT relaxed it. It started from the Crystallography Open Database's entry 1512117, which PET-MAD relaxed first."], "structure_relaxed_by_PET_MAD": {"cell_angstrom": [[3.818, 3.818, 0.0], [-11.453, 7.636, 0.0], [0.0, 0.0, 30.133]], "elements": ["Sr", "Sr", "Sr", "Sr", "Sr", "O", "O", "O", "O", "O", "V", "V", "V", "V", "V", "O", "O", "O", "O", "O", "O", "O", "O", "O", "O", "Sr", "Sr", "Sr", "Sr", "Sr", "O", "O", "O", "O", "O", "V", "V", "V", "V", "V", "O", "O", "O", "O", "O", "O", "O", "O", "O", "O", "Sr", "Sr", "Sr", "Sr", "Sr", "O", "O", "O", "O", "O", "V", "V", "V", "V", "V", "O", "O", "O", "O", "O", "O", "O", "O", "O", "O", "Rh", "Rh", "Rh", "Rh", "Rh", "Rh", "Rh", "Rh", "Rh", "Rh", "Rh", "Rh", "Rh", "Rh", "Rh", "Rh", "Rh", "Rh", "Rh", "Rh", "Rh", "Rh", "Rh", "Rh", "Rh", "Rh", "Rh", "Rh", "Rh", "Rh", "Rh", "Rh", "Rh", "Rh", "Rh", "Rh", "Rh", "Rh", "Rh", "Rh", "Rh", "Rh", "Rh", "Rh", "Rh", "Rh", "Rh", "Rh"], "positions_angstrom": [[-7.623, 7.635, 15.112], [-3.807, 3.815, 15.107], [-3.81, 7.642, 15.099], [-7.643, 11.451, 15.089], [-0.005, 3.823, 15.113], [-5.722, 5.721, 14.987], [-1.907, 1.909, 14.991], [-1.911, 5.73, 14.984], [-5.728, 9.552, 14.996], [-9.551, 9.543, 14.99], [-5.723, 5.729, 13.204], [-1.91, 1.912, 13.2], [-1.907, 5.73, 13.201], [-5.725, 9.548, 13.207], [-9.547, 9.545, 13.208], [-7.634, 5.729, 13.144], [0.002, 5.728, 13.138], [-3.816, 5.728, 13.134], [-7.634, 9.544, 13.144], [0.0, 1.908, 13.137], [-5.723, 7.638, 13.146], [-1.907, 3.817, 13.139], [-5.725, 3.819, 13.134], [-9.544, 7.636, 13.139], [1.909, 3.817, 13.139], [-7.636, 7.637, 11.23], [-3.818, 3.819, 11.226], [-3.818, 7.637, 11.227], [-0.0, -0.002, 11.228], [0.0, 3.817, 11.228], [-5.728, 5.73, 11.218], [-1.908, 1.909, 11.221], [-1.907, 5.726, 11.217], [-5.726, 9.544, 11.222], [1.91, 1.908, 11.219], [-5.727, 5.727, 9.314], [-1.909, 1.909, 9.314], [-1.909, 5.727, 9.314], [-5.727, 9.545, 9.314], [1.909, 1.909, 9.314], [-7.636, 5.727, 9.314], [0.0, 5.727, 9.314], [-3.818, 5.727, 9.314], [-7.636, 9.545, 9.314], [0.0, 1.909, 9.314], [-5.727, 7.636, 9.314], [-1.909, 3.818, 9.314], [-5.727, 3.818, 9.314], [-9.545, 7.636, 9.314], [1.909, 3.818, 9.314], [-7.633, 7.635, 7.322], [-3.815, 3.817, 7.322], [-3.815, 7.635, 7.322], [-11.451, 7.635, 7.322], [0.003, 3.817, 7.322], [-5.725, 5.724, 7.396], [-1.907, 1.906, 7.396], [-1.907, 5.724, 7.396], [-5.725, 9.542, 7.396], [-9.543, 9.542, 7.396], [-5.725, 5.73, 5.61], [-1.907, 1.912, 5.61], [-1.907, 5.73, 5.61], [-5.725, 9.548, 5.61], [1.911, 1.912, 5.61], [-7.63, 5.73, 5.5], [0.006, 5.73, 5.5], [-3.812, 5.73, 5.5], [-7.63, 9.548, 5.5], [0.006, 1.912, 5.5], [-5.715, 7.629, 5.5], [-1.897, 3.811, 5.5], [-5.715, 3.811, 5.5], [-9.533, 7.629, 5.5], [1.92, 3.811, 5.5], [-8.299, 10.626, 18.114], [-15.284, 19.553, 18.145], [-10.82, 11.273, 18.138], [-6.373, 12.556, 18.08], [-17.201, 17.633, 18.041], [-14.007, 14.45, 18.094], [-9.561, 15.728, 18.096], [-8.933, 13.185, 18.041], [-16.577, 15.087, 18.101], [-12.114, 16.37, 18.099], [-11.475, 13.806, 18.105], [-14.657, 17.0, 18.099], [-7.85, 12.109, 20.243], [-18.66, 17.199, 20.287], [-10.39, 12.742, 20.285], [-9.758, 10.188, 20.3], [-16.769, 19.092, 20.264], [-13.579, 15.914, 20.274], [-12.938, 13.37, 20.284], [-8.493, 14.644, 20.27], [-16.122, 16.556, 20.256], [-15.483, 14.014, 20.275], [-11.036, 15.285, 20.267], [-14.214, 18.462, 20.297], [-7.41, 13.57, 22.446], [-6.773, 11.024, 22.446], [-9.955, 14.206, 22.446], [-9.318, 11.661, 22.446], [-8.682, 9.115, 22.446], [-13.136, 17.387, 22.446], [-12.5, 14.842, 22.446], [-11.864, 12.297, 22.446], [-15.682, 18.024, 22.446], [-15.045, 15.478, 22.446], [-14.409, 12.933, 22.446], [-17.59, 16.115, 22.446], [-8.258, 10.6, 24.633], [-15.257, 19.508, 24.633], [-10.803, 11.236, 24.633], [-6.349, 12.509, 24.633], [-17.166, 17.599, 24.633], [-13.985, 14.418, 24.633], [-9.531, 15.69, 24.633], [-8.894, 13.145, 24.633], [-16.53, 15.054, 24.633], [-12.076, 16.327, 24.633], [-11.44, 13.782, 24.633], [-14.621, 16.963, 24.633]]}, "structure_relaxed_by_DFT": {"cell_angstrom": [[3.818, 3.818, 0.0], [-11.453, 7.636, 0.0], [0.0, 0.0, 30.133]], "elements": ["Sr", "Sr", "Sr", "Sr", "Sr", "O", "O", "O", "O", "O", "V", "V", "V", "V", "V", "O", "O", "O", "O", "O", "O", "O", "O", "O", "O", "Sr", "Sr", "Sr", "Sr", "Sr", "O", "O", "O", "O", "O", "V", "V", "V", "V", "V", "O", "O", "O", "O", "O", "O", "O", "O", "O", "O", "Sr", "Sr", "Sr", "Sr", "Sr", "O", "O", "O", "O", "O", "V", "V", "V", "V", "V", "O", "O", "O", "O", "O", "O", "O", "O", "O", "O", "Rh", "Rh", "Rh", "Rh", "Rh", "Rh", "Rh", "Rh", "Rh", "Rh", "Rh", "Rh", "Rh", "Rh", "Rh", "Rh", "Rh", "Rh", "Rh", "Rh", "Rh", "Rh", "Rh", "Rh", "Rh", "Rh", "Rh", "Rh", "Rh", "Rh", "Rh", "Rh", "Rh", "Rh", "Rh", "Rh", "Rh", "Rh", "Rh", "Rh", "Rh", "Rh", "Rh", "Rh", "Rh", "Rh", "Rh", "Rh"], "positions_angstrom": [[-7.634, 7.635, 15.063], [-3.815, 3.813, 15.068], [-3.822, 7.637, 15.066], [-7.636, 11.452, 15.059], [-0.002, 3.82, 15.066], [-5.732, 5.725, 14.953], [-1.895, 1.908, 14.959], [-1.912, 5.727, 14.954], [-5.725, 9.559, 14.959], [-9.552, 9.536, 14.95], [-5.727, 5.724, 13.182], [-1.907, 1.908, 13.181], [-1.911, 5.727, 13.183], [-5.726, 9.546, 13.181], [-9.546, 9.543, 13.18], [-7.637, 5.726, 13.117], [0.001, 5.726, 13.126], [-3.819, 5.728, 13.118], [-7.636, 9.545, 13.12], [0.0, 1.909, 13.111], [-5.728, 7.637, 13.125], [-1.91, 3.817, 13.121], [-5.726, 3.818, 13.118], [-9.544, 7.636, 13.111], [1.909, 3.817, 13.121], [-7.635, 7.636, 11.222], [-3.818, 3.817, 11.222], [-3.818, 7.636, 11.222], [-0.001, -0.001, 11.22], [-0.0, 3.819, 11.222], [-5.727, 5.728, 11.214], [-1.912, 1.909, 11.216], [-1.907, 5.726, 11.215], [-5.728, 9.542, 11.216], [1.911, 1.911, 11.213], [-5.727, 5.727, 9.314], [-1.909, 1.909, 9.314], [-1.909, 5.727, 9.314], [-5.727, 9.545, 9.314], [1.909, 1.909, 9.314], [-7.636, 5.727, 9.314], [0.0, 5.727, 9.314], [-3.818, 5.727, 9.314], [-7.636, 9.545, 9.314], [0.0, 1.909, 9.314], [-5.727, 7.636, 9.314], [-1.909, 3.818, 9.314], [-5.727, 3.818, 9.314], [-9.545, 7.636, 9.314], [1.909, 3.818, 9.314], [-7.633, 7.635, 7.322], [-3.815, 3.817, 7.322], [-3.815, 7.635, 7.322], [-11.451, 7.635, 7.322], [0.003, 3.817, 7.322], [-5.725, 5.724, 7.396], [-1.907, 1.906, 7.396], [-1.907, 5.724, 7.396], [-5.725, 9.542, 7.396], [-9.543, 9.542, 7.396], [-5.725, 5.73, 5.61], [-1.907, 1.912, 5.61], [-1.907, 5.73, 5.61], [-5.725, 9.548, 5.61], [1.911, 1.912, 5.61], [-7.63, 5.73, 5.5], [0.006, 5.73, 5.5], [-3.812, 5.73, 5.5], [-7.63, 9.548, 5.5], [0.006, 1.912, 5.5], [-5.715, 7.629, 5.5], [-1.897, 3.811, 5.5], [-5.715, 3.811, 5.5], [-9.533, 7.629, 5.5], [1.92, 3.811, 5.5], [-8.299, 10.628, 18.109], [-15.29, 19.551, 18.128], [-10.83, 11.273, 18.126], [-6.374, 12.553, 18.08], [-17.2, 17.631, 18.055], [-14.011, 14.451, 18.094], [-9.566, 15.732, 18.09], [-8.934, 13.185, 18.058], [-16.574, 15.087, 18.102], [-12.114, 16.375, 18.097], [-11.476, 13.811, 18.103], [-14.65, 17.002, 18.089], [-7.851, 12.107, 20.257], [-18.663, 17.197, 20.286], [-10.393, 12.74, 20.286], [-9.759, 10.191, 20.299], [-16.766, 19.095, 20.27], [-13.579, 15.916, 20.28], [-12.939, 13.373, 20.291], [-8.492, 14.646, 20.272], [-16.12, 16.557, 20.269], [-15.484, 14.014, 20.281], [-11.034, 15.286, 20.272], [-14.215, 18.463, 20.293], [-7.407, 13.572, 22.451], [-6.77, 11.027, 22.451], [-9.952, 14.208, 22.451], [-9.316, 11.663, 22.451], [-8.679, 9.118, 22.451], [-13.134, 17.39, 22.451], [-12.497, 14.845, 22.451], [-11.861, 12.3, 22.451], [-15.679, 18.026, 22.451], [-15.042, 15.481, 22.451], [-14.406, 12.936, 22.451], [-17.588, 16.117, 22.451], [-8.255, 10.603, 24.638], [-15.255, 19.511, 24.638], [-10.8, 11.239, 24.638], [-6.346, 12.512, 24.638], [-17.164, 17.602, 24.638], [-13.982, 14.42, 24.638], [-9.528, 15.693, 24.638], [-8.892, 13.148, 24.638], [-16.527, 15.057, 24.638], [-12.073, 16.329, 24.638], [-11.437, 13.784, 24.638], [-14.618, 16.966, 24.638]]}, "notes_on_the_results": {"warnings": ["By PET-MAD's energies of known phases, these two would react, by 0.05 eV an atom. This is their contact before any new phase has grown."]}, "run_times": ["search of a film's placings with PET-MAD (123 atoms): 63 s on 16 vCPUs (Intel Xeon).", "r²SCAN+rVV10 relaxation of a slab, 5 runs (48 to 123 atoms): 75 to 391 s each on 16 vCPUs (Intel Xeon).", "r²SCAN+rVV10 relaxation of a joined cell (123 atoms): 207 s on 16 vCPUs (AMD EPYC).", "r²SCAN+rVV10 relaxation of a bare slab, 2 runs (75 atoms): 83 to 261 s each on 16 vCPUs (AMD EPYC, Intel Xeon).", "r²SCAN+rVV10 relaxation of a bare film in the DFT code, 2 runs (48 atoms): 76 to 124 s each on 16 vCPUs (AMD EPYC)."]}